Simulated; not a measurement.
{"formula": "La6IrAg2", "space_group": "P2_1/c", "property": "orbital make-up of the electronic states", "method": {"name": "r²SCAN, with Löwdin's projections of the states", "program": "our DFT code", "known_error": "In our tests on 61 crystals, our DFT code and VASP agreed within 0.05 eV on a centre and 1 point on a share nine times in ten, but another choice of orbitals often changes a share by 10 to 60% of itself, and typically moves a centre by 0.1 eV, or by 0.3 for an early metal's d and 0.7 for a metal's p."}, "notes": ["Our DFT code projects the states on free atoms' orbitals, made orthogonal by Löwdin's method, and our own script averages over energy, so counts and shares are approximate.", "A shell's centre is the mean energy of the middle 80% of its filled states, over all its element's atoms, and its marks are the means around their 10% and 90% points. Its count includes its share of the bonds, so a formally empty shell has one too.", "Energies are from the Fermi level, and states are counted down to −12 eV, or −17 for La 5d. A shell may have gaps between its marks, so its centre is a mean and needn't be a level. Weight in a distant band can pull a mark far out, and the centre too.", "Densities of states are of both spins, and are converged to about 5%, except beside narrow peaks and in dips. Those at the Fermi level are averaged over about 0.1 eV, so beside a steep edge they take in its tail.", "The rest of the states lies in shells that aren't named, such as most elements' outer s, or in no orbital, as between the atoms. Most metals' empty p shells aren't projected on, so their neighbours' counts and shares take in part of that weight.", "The d shell of La is wide enough to take in part of the neighbours' states, so its weight in the filled states and at the Fermi level can be too high.", "The f shell of La is empty in the free atom, so its count is mixed in from other states, and its weight in the filled states and at the Fermi level depends much on the projection.", "These states are calculated without spin–orbit coupling, which would split Ir 5d."], "caution": "The crystal's structure or ground state is in some doubt; see the notes after the results.", "values": {"filled_shells": {"La 5d": {"electrons_per_atom": 2.2, "centre_eV": -1.49, "lower_mark_eV": -3.7, "upper_mark_eV": -0.2}, "La 4f": {"electrons_per_atom": 0.1, "centre_eV": -1.65, "lower_mark_eV": -4.0, "upper_mark_eV": -0.1}, "Ir 5d": {"electrons_per_atom": 7.9, "centre_eV": -3.21, "lower_mark_eV": -3.4, "upper_mark_eV": -2.7}, "Ag 4d": {"electrons_per_atom": 9.7, "centre_eV": -5.27, "lower_mark_eV": -5.4, "upper_mark_eV": -5.2}}, "states_at_the_fermi_level_per_eV_per_atom": 1.05, "mean_states_per_eV_per_atom_in_ranges_from_the_fermi_level": {"−1.5 to 0 eV": 0.85, "−0.3 to 0 eV": 1.11, "0 to 0.3 eV": 1.1, "0 to 1.5 eV": 1.57}, "shares_at_the_fermi_level_percent": {"La 5d": 74, "La 4f": 7, "Ir 5d": 2, "Ag 4d": 1, "the rest": 16}, "states_at_the_fermi_level_per_eV_per_atom_of_its_element": {"La 5d": 1.16, "La 4f": 0.12, "Ir 5d": 0.18, "Ag 4d": 0.046}}, "structure": {"cell": {"a": 7.079, "b": 7.767, "c": 12.645, "beta": 121.09}, "sites": [["La", "4e", 0.1161, 0.0287, 0.2536], ["La", "4e", 0.2342, 0.6826, 0.0585], ["La", "4e", 0.3793, 0.1926, 0.0604], ["Ir", "2a", 0, 0, 0], ["Ag", "4e", 0.3229, 0.1032, 0.7651]], "relaxed_in": "r²SCAN", "starting_structure": "a calculated one from the Alexandria database"}, "ground_state": {"method": "r²SCAN", "program": "our DFT code", "energy_above_hull_meV_per_atom": 56, "magnetic_order": "ferromagnetic", "kind_of_order_is_decided_in_this_method": false}, "notes_on_the_results": {"notes": ["Within 1.5 eV of the Fermi level the density of states, per eV and atom and averaged over about 0.1 eV, is highest (1.96) at +1.25 eV. Within 1.5 eV of the Fermi level it is lowest (0.61) at −0.90 eV.", "The remaining notes are on the crystal's structure and ground state.", "The magnetic order is undecided, since the lowest states are too close to rank with confidence. DFT often gives a metal weak moments that the real one lacks, so this one's may not be real."]}, "run_times": {"this_property": ["Our DFT code, r²SCAN single point with density of states (18 atoms, 100 k-points, 540-point k-mesh for the density of states, spin-polarised): 22 min on 16 vCPUs (Intel Xeon)."]}}